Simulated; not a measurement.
{"formula": "Sr5InGa2", "space_group": "I4/mcm", "property": "relaxed structure and formation energy", "method": {"name": "r²SCAN", "program": "dft", "known_error": "On alloys and other crystals with few anions or none in our tests, it missed measured formation enthalpies by 0.05 eV per atom and volumes by 1.5% on average. Its competing phases and elements may have used any of our builds. Put on one zero, their energies agreed within 0.13 meV per atom in nine of ten, but about one magnetic run in fifty ended in another state."}, "notes": ["A learned potential took the relaxation's first steps, and DFT finished it. No distortion of lower symmetry was looked for, except any that an order of spins or orbitals brings, so the crystal may be unstable against one.", "The hull is built from a list of measured and predicted phases of these elements, in the same method. Most of those were relaxed by a learned potential and then loosely by DFT, which in a few left the potential's cell as it was.", "The states at the Fermi level are averaged over about 0.1 eV.", "A label such as Sr1 counts that element's sites, in the structure's order.", "The formation energy is relative to fcc Sr (ferromagnetic in r²SCAN, unlike the real metal; the moments lower that metal by about 8 meV per Sr atom), tetragonal In and α-Ga.", "Our list of phases has no other structure of this formula, so none was compared."], "caution": "Some of these results are doubtful; see the notes after them.", "values": {"formation_energy_eV_per_atom": -0.432, "energy_above_hull_meV_per_atom": 0, "cohesive_energy_eV_per_atom": 2.56, "band_gap_eV": 0.0, "states_at_fermi_level_per_eV_per_atom": 0.59, "unenhanced_sommerfeld_coefficient_mJ_per_K2_per_mol_of_atoms": 1.38, "density_g_per_cm3": 3.91, "volume_Å3_per_atom": 36.77, "magnetic_order": "ferromagnetic", "kind_of_order_is_decided_in_this_method": true, "net_moment_μB_per_formula_unit": 0.39, "dimensions_of_bonding": 3, "is_polar": false, "nearest_neighbours_Å": {"Ga–Ga": 2.45, "Sr–Ga": 3.39, "Sr–In": 3.59}, "neighbours": {"Sr1": "4 Ga at 3.48 Å, 8 Sr at 3.88 Å and 2 In at 4.10 Å", "Sr2": "3 Ga (2 at 3.39 and 1 at 3.50 Å), 2 In at 3.59 Å and 8 Sr at 3.88 to 4.40 Å", "In": "10 Sr (8 at 3.59 and 2 at 4.10 Å)", "Ga": "1 Ga at 2.45 Å and 8 Sr (4 at 3.39, 2 at 3.48 and 2 at 3.50 Å)"}, "lowest_mixture_of_other_formulas": [{"formula": "Sr8Ga7", "space_group": "P2_13", "share_of_atoms": 0.536, "formation_energy_eV_per_atom": -0.481, "structure_is_from": "the Materials Project"}, {"formula": "Sr28In11", "space_group": "Imm2", "share_of_atoms": 0.443, "formation_energy_eV_per_atom": -0.388, "structure_is_from": "the Materials Project"}, {"formula": "Sr", "share_of_atoms": 0.021}], "energy_above_that_mixture_meV_per_atom": -2}, "structure": {"cell": {"a": 8.474, "c": 16.387}, "sites": [["Sr", "4c", 0, 0, 0], ["Sr", "16l", 0.179, 0.679, 0.1412], ["In", "4a", 0, 0, 0.25], ["Ga", "8h", 0.3976, 0.8976, 0]], "relaxed_in": "r²SCAN", "before_relaxation": {"source": "a calculated one from the Alexandria database", "space_group": "I4/mcm", "cell": {"a": 8.511, "c": 16.387}, "sites": [["Sr", "4c", 0, 0, 0], ["Sr", "16l", 0.1785, 0.6785, 0.1415], ["In", "4a", 0, 0, 0.25], ["Ga", "8h", 0.3955, 0.8955, 0]]}}, "notes_on_the_results": {"notes": ["The relaxed crystal is itself among the listed phases, one from Alexandria.", "DFT often gives a metal weak moments that the real one lacks, so this one's may not be real."]}, "run_times": {"relaxation_and_ground_state": ["The learned potential PET-MAD, first guess at the structure, which DFT may not use (16 atoms): 13 s on 4 vCPUs (AMD EPYC).", "r²SCAN single point, 2 runs (16 atoms): 13 s (16 k-points, spin-polarised) and 17 s (75 k-points, light settings) on 4 vCPUs (AMD EPYC).", "r²SCAN single point, 10 runs (spin-polarised, light settings): from 11 s (16 atoms, 75 k-points) to 91 s (32 atoms, 64 k-points) on 16 vCPUs, summing to 5.8 min.", "r²SCAN relaxation, 4 runs (16 atoms): from 12 s (75 k-points, 5 steps) to 28 s (75 k-points, spin-polarised, 5 steps) on 16 vCPUs (AMD EPYC), summing to 75 s.", "r²SCAN single point with band energies (16 atoms, 147 k-points, bands at 61 k-points, spin-polarised): 46 s on 16 vCPUs (AMD EPYC).", "Together these used 2.1 vCPU-hours."]}}